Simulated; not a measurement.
{"formula": "Hf2MnAu", "space_group": "P4/mmm", "property": "plasma frequency and Fermi velocity", "method": {"name": "r²SCAN", "program": "The DFT code and BoltzTraP2 26.3.1", "known_error": "In our tests on 28 metals, its plasma frequencies missed the measured ones by 13% in the median and were mostly too high, most of all in the magnets Fe and FeSn, at 1.7 and 2.6 times the measured."}, "notes": ["BoltzTraP2 interpolated the bands from 144 irreducible k-points. The sums over the Fermi surface are at 300 K, without spin–orbit coupling. The plasma frequency is Drude's, unscreened. All electrons are taken to have one mean free path λ, which isn't calculated. Correlations that make electrons heavier are left out.", "These are the figures of the magnetic order that is given, and can change much with that order.", "The remaining notes are on the crystal's structure and ground state.", "r²SCAN can give a metal moments that are too large, or that the real one lacks, and can choose the wrong order."], "values": {"plasma_frequency_eV": 4.02, "rms_fermi_velocity_1e5_m_per_s": 4.44, "resistivity_times_mean_free_path_1e-16_ohm_m2": 14.5, "lowest_plasma_frequency_eV": 1.7, "highest_plasma_frequency_eV": 4.78, "resistivity_times_mean_free_path_along_best_axis_1e-16_ohm_m2": 10.5, "resistivity_times_mean_free_path_along_worst_axis_1e-16_ohm_m2": 60.5}, "structure": {"cell": {"a": 3.222, "c": 7.133}, "sites": [["Hf", "2g", 0, 0, 0.2372], ["Mn", "1c", 0.5, 0.5, 0], ["Au", "1d", 0.5, 0.5, 0.5]], "relaxed_in": "r²SCAN", "starting_structure": "a calculated one from the Alexandria database"}, "ground_state": {"method": "r²SCAN", "program": "dft", "energy_above_hull_meV_per_atom": 91, "magnetic_order": "antiferromagnetic"}, "notes_on_the_results": {"notes": ["The plasma frequency is 4.78 eV in the ab plane and 1.70 along c, with a root mean square of 4.02. On their own k-mesh, these sums have 0.58 states per eV and atom at the Fermi level.", "The resistivity times λ is 10.5 × 10⁻¹⁶ Ω m² in the ab plane and 60.5 along c, with a harmonic mean of 14.5."]}, "run_times": {"this_property": ["r²SCAN single point with band energies, 3 runs (8 atoms, 576 k-points, spin-polarised): from 15 s (bands at 63 k-points) to 31 s (bands at 320 k-points) on 16 vCPUs (AMD EPYC), summing to 66 s.", "BoltzTraP2, band interpolation and Boltzmann transport, 2 runs (8 atoms, 14 bands): 6 s (144 irreducible k-points) and 7 s (63 irreducible k-points) on 4 vCPUs (AMD EPYC).", "Together these used 18 vCPU-minutes."]}}